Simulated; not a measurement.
{"what": "The passage of one Li atom through monolayer 1H-WS₂ with no defect.", "series": ["Metals through monolayer 1H-WS₂ with no defect (the metal changes)", "Li through openings in monolayer 1H-WS₂ (the opening changes)", "Li through sheets with no defect (the sheet changes)"], "method": "Plane-wave PAW DFT in our DFT code, with a smooth cutoff about 330 eV, Gaussian smearing of 0.01 eV, a dipole correction and a search for lower electronic states at each minimum and top. Structures, and every value that names no other method, are from r²SCAN+rVV10 on Γ alone, at its own lattice constant. The values of HSE06+rVV10, rev-vdW-DF2, RPBE are single points at those structures, and not their own minima or saddles. HSE06's rVV10 has our DFT code's own fitted damping. RPBE has no dispersion. Each value under energies includes the change that r²SCAN+rVV10 gave on a Γ-centred 3×3 k-mesh. The periodic cell is neutral, with one guest, and the sheet free-standing, with no substrate, metal film or field. Energies are static, with no zero-point or thermal terms, and with collinear spin and no spin–orbit coupling.", "search": "The learned potential PET-MAD-S 1.6 proposed the structures: it dropped the atom on up to ten spots of each face (or of one, where they're alike) and put it at 16 random places in the sheet, all within 2.4 Å of the cell's middle, and relaxed 7 ways through, of which 1 had its minima relaxed in DFT. The minima and tops given here were then relaxed in r²SCAN+rVV10, with every atom free and the cell fixed, the tops by a climbing elastic band. The atom was also dropped on any of the usual sites that those lacked in r²SCAN+rVV10 itself. The path is the lowest over all those hops, which may be joined through copies by symmetry. Hops that looked far lower than the highest weren't climbed. No path was tried on which the atom stays behind in place of one of the sheet's, so a lower route may exist.", "lab_check": "The barriers are unchecked, as we found no measured one for a metal's passage through a known opening. Against related measurements, mostly on supported sheets or bulk crystals, r²SCAN+rVV10 missed two of our marks. Taking a top under the free atom's energy plus 0.3 eV as passable, it gave 4 of 5 reported outcomes (3 of them inferred with DFT's help), but not the only one that was blocked, Au at bilayer silica. For K on graphene it gave a binding 46% (0.46 eV) stronger, and a height just over 7% lower, than those on graphite, against marks of 25% and 7%. It met our marks on 6 bond lengths in graphene's holes (1.2% off on average; 4 are EXAFS fits of N-doped carbon powders) and on adatoms' sites and magnetism (5 of 6 right, but not Co's site).", "known_errors": "The search can miss a lower path or minimum. A second one, with other random starts and twice the effort, moved 5 of 58 random cases' barriers by over 0.1 eV: one down by 0.4 eV (53%), and four up by 8 to 14%. Another learned potential led DFT to a barrier over 0.1 eV lower in 2 of 27 (by 4 to 5%), and to such a deeper minimum in 1 of 28 (by 7% of its binding). Cells about twice as large moved 10 barriers by 0.05 eV on average (1.5% of their mean, but 45% of the smallest), and their binding energies by up to 7%, though the cases that depend most on the k-mesh weren't among them. In 4 cases VASP, on the same structures, differed by up to 0.02 eV in the barrier (at most 8%) and up to 0.13 eV in the binding energy (29% of that one).", "definitions": "A minimum counts if the guest has pulled none of the sheet's atoms from its place, or else only where no other was found. A landing is the lowest such one that an atom dropped from that side relaxed into, which can lie within the sheet, or at which the proposed paths stopped at over 2.1 Å from the middle on that side, if the way from there has the same top. A barrier is the path's top over that landing, so it leaves out the energy to get away again afterwards. The binding energy is the free atom's and the empty sheet's, less that of the deepest minimum that counts, which needn't lie on the path. A height is over the sheet's middle plane, as that lies about the atom. The solid metal is bcc Li.", "empty_sheet": {"cell": "W27S54", "unstrained_lattice_constant_A": 3.17, "faces_are_alike": true, "widest_straight_channel_radius_to_the_nuclei_A": 1.83, "cell_moment_muB": {"r²SCAN+rVV10": 0.0, "HSE06+rVV10": 0.0, "rev-vdW-DF2": 0.0, "RPBE": 0.0}, "highest_filled_and_lowest_empty_level_from_the_upper_vacuum_eV": {"r²SCAN+rVV10": [-5.95, -3.98], "HSE06+rVV10": [-6.19, -3.83]}}, "free_atom_moment_muB": {"r²SCAN+rVV10": 1.0, "HSE06+rVV10": 1.0, "rev-vdW-DF2": 1.0, "RPBE": 1.0}, "energies": {"barrier_from_above_eV": {"r²SCAN+rVV10": 4.67, "HSE06+rVV10": 4.49, "rev-vdW-DF2": 4.75, "RPBE": 4.69}, "binding_energy_eV": {"r²SCAN+rVV10": 1.45, "HSE06+rVV10": 1.42, "rev-vdW-DF2": 1.29, "RPBE": 0.95}, "top_over_the_free_atom_eV": {"r²SCAN+rVV10": 3.22, "HSE06+rVV10": 3.07, "rev-vdW-DF2": 3.45, "RPBE": 3.74}, "deepest_minimum_over_the_solid_metal_eV": {"r²SCAN+rVV10": 0.17}, "top_over_the_solid_metal_eV": {"r²SCAN+rVV10": 4.84}}, "agreement": {"barrier_from_above": "The 4 functionals span 0.26 eV (6% of r²SCAN+rVV10's value), and agree on the sign.", "binding_energy": "The 4 functionals span 0.50 eV (34% of r²SCAN+rVV10's value), and agree on the sign.", "top_over_the_free_atom": "The 4 functionals span 0.67 eV (21% of r²SCAN+rVV10's value), and agree on the sign."}, "rates": {"about": "log₁₀ of the passages a second of an atom at the upper landing, by Arrhenius's law with an assumed, and not calculated, attempt frequency of 10¹³ per second. It leaves out getting away on the far side, and the atom's leaving by easier ways.", "at_100_C": {"r²SCAN+rVV10": -50.1, "HSE06+rVV10": -47.6, "rev-vdW-DF2": -51.2, "RPBE": -50.3, "spread_in_decades": 3.5}, "at_400_C": {"r²SCAN+rVV10": -22.0, "HSE06+rVV10": -20.6, "rev-vdW-DF2": -22.6, "RPBE": -22.1, "spread_in_decades": 1.9}}, "landing_from_above": {"height_A": 3.04, "nearest_neighbours_A": {"S": [2.38, 2.38, 2.39], "W": [3.04]}, "guest_hirshfeld_moment_muB": 0.0, "guest_bader_charge_e": 0.91, "largest_move_of_a_sheet_atom_A": 0.03, "cell_moment_muB": {"r²SCAN+rVV10": 1.0, "HSE06+rVV10": 1.0, "rev-vdW-DF2": 1.0, "RPBE": 1.0}, "about_the_moments": "On the finer k-mesh r²SCAN+rVV10 gives the cell 0.56 μB, so these moments, and the splitting of any levels, come partly from the coarser one.", "highest_filled_and_lowest_empty_level_from_the_upper_vacuum_eV": {"r²SCAN+rVV10": [-3.56, -3.49], "HSE06+rVV10": [-3.62, -3.36]}}, "top_of_the_path": {"height_A": 0.0, "nearest_neighbours_A": {"W": [2.16, 2.16, 2.19], "S": [2.32, 2.32, 2.38, 2.38, 2.38, 2.38]}, "guest_hirshfeld_moment_muB": 0.03, "guest_bader_charge_e": 0.79, "largest_move_of_a_sheet_atom_A": 0.35, "cell_moment_muB": {"r²SCAN+rVV10": 1.0, "HSE06+rVV10": 1.0, "rev-vdW-DF2": 1.0, "RPBE": 1.0}, "highest_filled_and_lowest_empty_level_from_the_upper_vacuum_eV": {"r²SCAN+rVV10": [-5.64, -4.7], "HSE06+rVV10": [-6.0, -4.48]}, "energy_of_bending_the_sheet_alone_eV": 2.99}, "path": {"about": "From above to below, in r²SCAN+rVV10, without the finer mesh. Energies count from the landing from above, and the images' include the smearing's entropy.", "steps": [{"minimum_eV": 0.0, "height_A": 3.04, "nearest_neighbours_A": {"S": [2.38, 2.38, 2.39], "W": [3.04]}}, {"hop": "not climbed, as it looked far lower than the highest"}, {"minimum_eV": 0.15, "height_A": 3.13, "nearest_neighbours_A": {"S": [2.42, 2.43, 2.43]}}, {"hop": "climbed", "top_eV": 4.77, "images_height_A": [3.13, 2.35, 1.57, 0.78, 0.0, -0.77, -1.59, -2.31, -3.13], "images_eV": [0.15, 0.78, 2.36, 4.17, 4.77, 4.19, 2.31, 0.83, 0.15], "images_cell_moment_muB": [1.0, 1.0, 1.0, 1.0, 1.0, 1.0, 1.0, 1.0, 1.0]}, {"minimum_eV": 0.15, "height_A": -3.13, "nearest_neighbours_A": {"S": [2.42, 2.43, 2.43]}}, {"hop": "not climbed, as it looked far lower than the highest"}, {"minimum_eV": 0.0, "height_A": -3.04, "nearest_neighbours_A": {"S": [2.38, 2.38, 2.39], "W": [3.04]}}]}, "structures": {"about": "Cartesian positions in Å, from r²SCAN+rVV10, of the guest and of 24 of the sheet's atoms about its way.", "cell": [[14.265, 8.236, 0.0], [-14.265, 8.236, 0.0], [0.0, 0.0, 17.0]], "empty": ["W 3.17 1.83 0.00", "S -3.17 3.66 1.56", "S -3.17 3.66 -1.56", "W 0.00 1.83 0.00", "S 1.59 0.92 1.56", "S 1.59 0.92 -1.56", "W -1.58 4.58 0.00", "S 0.00 3.66 1.56", "S 0.00 3.66 -1.56", "W 1.59 4.58 0.00", "S 3.17 3.66 1.56", "S 3.17 3.66 -1.56", "W -1.58 -0.92 0.00", "S 0.00 -1.83 1.56", "S 0.00 -1.83 -1.56", "W 1.59 -0.92 0.00", "W -4.76 -0.92 0.00", "S -3.17 -1.83 1.56", "S -3.17 -1.83 -1.56", "S -4.76 0.92 1.56", "S -4.76 0.92 -1.56", "W -3.17 1.83 0.00", "S -1.58 0.92 1.56", "S -1.58 0.92 -1.56"], "landing_from_above": ["Li 0.00 1.83 3.05", "W 3.19 1.84 0.01", "S -3.18 3.67 1.57", "S -3.17 3.66 -1.56", "W 0.00 1.83 0.01", "S 1.61 0.90 1.56", "S 1.59 0.91 -1.54", "W -1.60 4.58 0.01", "S 0.00 3.69 1.56", "S 0.00 3.66 -1.54", "W 1.61 4.58 0.01", "S 3.18 3.67 1.57", "S 3.17 3.66 -1.56", "W -1.58 -0.94 0.01", "S 0.00 -1.85 1.57", "S 0.00 -1.84 -1.56", "W 1.58 -0.94 0.01", "W -4.76 -0.92 0.00", "S -3.18 -1.84 1.56", "S -3.17 -1.83 -1.56", "S -4.77 0.92 1.56", "S -4.76 0.92 -1.56", "W -3.19 1.85 0.01", "S -1.61 0.90 1.56", "S -1.59 0.91 -1.54"], "top_of_the_path": ["Li -1.58 2.71 0.00", "W 3.23 1.79 0.00", "S -3.16 3.65 1.50", "S -3.16 3.65 -1.50", "W 0.31 1.67 0.00", "S 1.74 0.83 1.65", "S 1.74 0.83 -1.65", "W -1.59 4.90 0.00", "S -0.01 3.65 1.50", "S -0.01 3.65 -1.50", "W 1.60 4.59 0.00", "S 3.18 3.65 1.56", "S 3.18 3.65 -1.56", "W -1.59 -0.93 0.00", "S 0.01 -1.82 1.56", "S 0.01 -1.82 -1.56", "W 1.64 -0.94 0.00", "W -4.81 -0.94 0.00", "S -3.18 -1.82 1.56", "S -3.18 -1.82 -1.56", "S -4.91 0.83 1.65", "S -4.91 0.83 -1.65", "W -3.48 1.67 0.00", "S -1.59 0.94 1.50", "S -1.59 0.94 -1.50"]}, "run_times": ["relaxation with r²SCAN+rVV10 in our DFT code (3 atoms): 5 s on 8 vCPUs (AMD EPYC).", "starting structures, relaxed by the learned potential PET-MAD-S 1.6 (81 atoms): 47 s on 4 vCPUs (AMD EPYC).", "r²SCAN+rVV10 relaxations in our DFT code, with searches for lower electronic states, 8 runs (81 to 82 atoms): 54 to 994 s each on 16 vCPUs (AMD EPYC).", "a search for resting places and paths, by the learned potential PET-MAD-S 1.6 (82 atoms): 632 s on 8 vCPUs (Intel Xeon).", "r²SCAN+rVV10 climbing elastic band in our DFT code, with a search for lower electronic states at its top (82 atoms): 835 s on 16 vCPUs (AMD EPYC).", "single points in our DFT code, with searches for lower electronic states, by r²SCAN+rVV10, rev-vdW-DF2, RPBE, 4 runs (1 to 82 atoms): 42 to 669 s each on 16 vCPUs (AMD EPYC).", "HSE06+rVV10 single point in our DFT code, started from r²SCAN+rVV10's, with searches for lower electronic states, 4 runs (1 to 82 atoms): 14 to 37 s each on one H200.", "single points in our DFT code, with searches for lower electronic states, by r²SCAN+rVV10 (81 atoms): 215 s on 16 vCPUs (AMD EPYC).", "r²SCAN+rVV10 relaxation of the solid metal in our DFT code (1 atoms): 13 s on 8 vCPUs (AMD EPYC)."]}